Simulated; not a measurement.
{"formula": "Li8N2Se", "space_group": "I4_1md", "property": "point defect", "of": {"defect": "N vacancy"}, "method": {"name": "DD-RSH-CAM supercell at one k-point, with the atoms held where r²SCAN left them after a search in PBEsol, and corrected for its size", "program": "VASP 6.6.1, with our DFT code for the band gap and the permittivities, and pydefect 0.10.1 for the correction", "known_error": "Seven anion vacancies' levels were 0.2 eV from measured ones on average."}, "notes": ["Charges from +3 to −1 were calculated, in a supercell of 88 atoms whose images lie 9.9 Å apart. There, at one mean-value k-point, away from Γ, VASP relaxed eleven defect structures with PBEsol, and then, with r²SCAN, the best at each charge that the defect held. A relaxation stops, often at its first step in the second functional, once it is predicted to gain under 4 meV more in the first or 8 meV in the second, and that gain is counted. One that runs out of steps may have up to 50 meV left. The size correction (after Kumagai and Oba) uses a static permittivity of 18.5 to 18.6 by axis.", "The remaining notes are on the crystal's structure and ground state.", "The gap in r²SCAN is typically 20 to 30% too narrow, by our tests."], "structure": {"cell": {"a": 7.02, "c": 9.897}, "sites": [["Li", "4a", 0, 0, 0], ["Li", "4a", 0, 0, 0.4229], ["Li", "8b", 0, 0.1533, 0.1935], ["Li", "16c", 0.1881, 0.2353, 0.5584], ["N", "8b", 0, 0.2685, 0.3841], ["Se", "4a", 0, 0, 0.7349]], "relaxed_in": "r²SCAN", "starting_structure": "a calculated one from the Materials Project"}, "values": {"host_band_gap_eV": 3.73, "stable_charges": [3, 2, 1, 0], "transition_levels": [{"charges": "+3/+2", "above_valence_band_eV": 0.91, "below_conduction_band_eV": 2.83}, {"charges": "+2/+1", "above_valence_band_eV": 1.62, "below_conduction_band_eV": 2.12}, {"charges": "+1/0", "above_valence_band_eV": 3.47, "below_conduction_band_eV": 0.26}]}, "ground_state": {"method": "r²SCAN", "program": "our DFT code", "energy_above_hull_meV_per_atom": 0, "magnetic_order": "none"}, "notes_on_the_results": {"notes": ["VASP then ran DD-RSH-CAM on five of the defect's structures and on the perfect cell, with the atoms held. Those are the states that were stable in r²SCAN or might become so, and the hybrid hasn't tested any other charge. The valence-band top is the perfect cell's highest level, moved by r²SCAN's step from its k-point to the true top, and the gap of 3.7 eV is DD-RSH-CAM's by our DFT code. DD-RSH-CAM's share of exact exchange falls from 100% at short range to 20% at long range, which is the inverse of the crystal's electronic permittivity, and is half way between at 0.4 Å.", "As the Fermi level rises through the gap, the defect's charge goes from +3 to +2, then +1, then 0. (+3/+2) lies 0.91 eV above the valence-band top and 2.83 eV below the conduction-band bottom. (+2/+1) lies 1.62 eV above the valence-band top and 2.12 eV below the conduction-band bottom. (+1/0) lies 3.47 eV above the valence-band top and 0.26 eV below the conduction-band bottom. No negative state was found to be stable in the gap (though the crossing (0/−1) lies only 0.13 eV inside the conduction band).", "Counting from the valence-band top, the study from r²SCAN's energies, in HSE06's gap of 3.0 eV, has (+3/+2) at 0.59 eV; (+2/+1) at 1.24 eV; (+1/0) at 2.94 eV. That puts (+3/+2) 2.41 eV, (+2/+1) 1.76 eV and (+1/0) 0.06 eV below HSE06's conduction-band bottom.", "At a charge of +3, its 9 nearest Li (at first 1.92 to 2.18 Å away) move by 0.1 to 0.7 Å outwards. At a charge of +2, with one unpaired electron, its 9 nearest Li (at first 1.92 to 2.18 Å away) move by 0.1 to 0.6 Å outwards. At a charge of +1, its 9 nearest Li (at first 1.92 to 2.18 Å away) move by up to 0.3 Å outwards and 0.1 Å inwards. At a charge of 0, with one unpaired electron and 61% of the atoms' spin on seven Li, its 9 nearest Li (at first 1.92 to 2.18 Å away) move by up to 0.4 Å outwards and 0.1 Å inwards."]}, "run_times": {"this_property": ["Our DFT code, r²SCAN DFPT permittivity and Born charges with their ground state (22 atoms, 75 k-points, further k-points of its own for the field's response): 12 s on 16 vCPUs (AMD EPYC).", "Our DFT code, RPA@r²SCAN dielectric matrix at one q-point with its ground state (22 atoms, 4 k-points, 1,017 empty bands, 150 eV screening cutoff): 38 s on 16 vCPUs (Intel Xeon).", "Our DFT code, DD-RSH-CAM single point (22 atoms, 75 k-points): 3.5 min on 16 vCPUs (Intel Xeon).", "Our DFT code, DD-RSH-CAM's screened stand-in single point with band energies (22 atoms, 75 k-points, bands at 4 k-points): 2.9 min on 16 vCPUs (Intel Xeon).", "Our DFT code, r²SCAN single point (22 atoms, 75 k-points): 10 s on 4 vCPUs (Intel Xeon).", "Our DFT code, HSE06 single point with band energies (22 atoms, 75 k-points, bands at 4 k-points): 1.8 min on 16 vCPUs (Intel Xeon).", "Our DFT code, r²SCAN single point with band energies (22 atoms, 75 k-points, bands at 4 k-points): 12 s on 4 vCPUs (Intel Xeon).", "Our DFT code, r²SCAN DFPT Γ-point phonons, permittivity and Born charges with their ground state (22 atoms, 75 k-points, further k-points of its own for the field's response): 41 s on 16 vCPUs (AMD EPYC).", "pydefect, finite-size charge corrections, 18 runs: 2 to 3 s each on 4 vCPUs (AMD EPYC), summing to 45 s.", "Its runs, timed or not, include those on the perfect crystal, and the semilocal search for the defect's structures."]}}